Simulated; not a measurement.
{"formula": "Zr5Nb", "space_group": "Cmmm", "property": "optical response and colour of a metal", "method": {"name": "r²SCAN", "program": "dft", "known_error": "In our tests on 21 metals, its reflectance near 633 nm missed the measured one by 4 percentage points in the median, but by 19 to 28 in copper, TiN and AuAl₂, and in an earlier test by 38 in VN."}, "notes": ["The spectrum is that of independent particles, without local fields or spin–orbit coupling. The free electrons' damping isn't calculated, but taken as 0.1 eV. The transitions between bands are smeared by 0.1 eV, and their lifetimes, which would smooth peaks and dips, are left out.", "A reflectance is a flat surface's at normal incidence, and the colour is that of its mirror reflection in daylight. They and ε are means over polarisations. The film is free-standing and has that mean ε, and the sunlight is AM1.5G. The sphere is far smaller than the wavelength, and a value for a range is a mean over photon energy. The dip is the lowest clear local minimum from 390 to 750 nm, and its place is only rough.", "The lowest plasmon is taken as the first energy at which ε₁ rises through zero with an ε₂ under 2, or under 5 if that zero is sharp. The strongest peak of energy loss can lie far higher. Over 8 eV ε₁ often grazes zero, so the plasmon can be many eV wide, and another zero could have counted. Its energy hasn't been tested against measurement."], "structure": {"cell": {"a": 5.033, "b": 15.35, "c": 3.469}, "sites": [["Zr", "2a", 0, 0, 0], ["Zr", "4i", 0, 0.3545, 0], ["Zr", "4j", 0, 0.1776, 0.5], ["Nb", "2c", 0.5, 0, 0.5]], "relaxed_in": "r²SCAN", "starting_structure": "a calculated one from the Alexandria database"}, "values": {"unscreened_plasma_energy_of_free_electrons_eV": 4.61, "least_unscreened_plasma_energy_over_polarisations_eV": 4.03, "polarisation_of_plasmon_and_onset": "along c", "lowest_plasmon_eV": 16.63, "interband_onset_eV": null, "reflectance_percent": {"450 nm": 53, "550 nm": 50, "633 nm": 55, "650 nm": 57}, "permittivity_at_633_nm": {"ε1": -3.8, "ε2": 16}, "dip_in_reflectance": {"wavelength_nm": 540, "reflectance_percent": 50}, "interband_ε2": {"0.5 eV": 100, "0.75 eV": 64, "1 eV": 43, "1.25 eV": 29, "1.5 eV": 21, "2 eV": 16, "3 eV": 17, "5 eV": 9.3}, "plasmonic_quality_−ε1/ε2_at_633_nm": 0.24, "colour_CIELAB": {"L*": 77, "a*": 3, "b*": -1, "C*": 3}, "sunlight_absorbed_by_an_opaque_piece_percent": 36, "daylight_through_a_10_nm_film_percent": 26, "width_of_hyperbolic_range_eV": 0.0, "absorption_of_a_small_sphere_in_water_um2_per_um3": {"400 to 700 nm": 15, "700 to 1350 nm": 4.8}, "mean_interband_ε2_from_800_to_2500_nm": 47}, "ground_state": {"method": "r²SCAN", "program": "dft", "energy_above_hull_meV_per_atom": 103, "magnetic_order": "none"}, "notes_on_the_results": {"notes": ["The free electrons' plasma energy is 4.61 eV (4.4 along a, 4.0 along b and 5.3 along c). The plasmon is given for light polarised along c, where the crystal conducts best. That polarisation's ε₁ first rises through zero at 11.43 eV, but with an ε₂ of 2.1 that is too damped to count as a plasmon. With such a loss a zero counts only if its width is under a fifth of its energy, and this one's width is 8.78 eV. The lowest zero that is sharp, or has little loss, is the plasmon at 16.63 eV.", "For light polarised along c, the ε₂ of the transitions between bands is already over 1 at 0.3 eV, the lowest energy that is looked at, so no onset is given. A clear window, in which it stays under 1 just above the plasmon, is looked for only where the plasmon lies under 5 eV.", "At 633 nm, depending on the polarisation, it reflects 53% along a, 54% along b and 59% along c, a contrast of 6 points.", "The absorption of a small sphere of it in water has no strong, clear peak between 0.5 and 5 eV, but rises to 55 μm² per μm³ by 5 eV. The sphere's plasmon needs ε₁ near −3.5 and a small ε₂.", "From 2.15 eV to 2.98 eV, ε₁ is negative for one polarisation and positive for another. But to count as hyperbolic it has to be larger in size than ε₂ in both, and no such range is 0.05 eV wide. Within that stretch it comes nearest at 2.28 eV, where ε is 1.4 + 17i along a, 0.63 + 16i along b and −1.3 + 16i along c."]}, "run_times": {"this_property": ["r²SCAN single point with independent-particle optics (6 atoms, 432 k-points, 216-point k-mesh for the optics, 108 bands, k·p interpolation between the k-points): 51 s on 4 vCPUs (AMD EPYC)."]}}